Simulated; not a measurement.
{"formula": "BaLa2In3", "space_group": "P4/mmm", "property": "orbital make-up of the electronic states", "method": {"name": "r²SCAN, with Löwdin's projections of the states", "program": "our DFT code", "known_error": "In our tests on 61 crystals, our DFT code and VASP agreed within 0.05 eV on a centre and 1 point on a share nine times in ten, but another choice of orbitals often changes a share by 10 to 60% of itself, and typically moves a centre by 0.1 eV, or by 0.3 for an early metal's d and 0.7 for a metal's p."}, "notes": ["Our DFT code projects the states on free atoms' orbitals, made orthogonal by Löwdin's method, and our own script averages over energy, so counts and shares are approximate.", "A shell's centre is the mean energy of the middle 80% of its filled states, over all its element's atoms, and its marks are the means around their 10% and 90% points. Its count includes its share of the bonds, so a formally empty shell has one too.", "Energies are from the Fermi level, and states are counted down to −12 eV, or −17 for Ba 5p, La 5d, In 5s and In 5p. A shell may have gaps between its marks, so its centre is a mean and needn't be a level. Weight in a distant band can pull a mark far out, and the centre too.", "Densities of states are of both spins, and are converged to about 5%, except beside narrow peaks and in dips. Those at the Fermi level are averaged over about 0.1 eV, so beside a steep edge they take in its tail.", "The rest of the states lies in shells that aren't named, such as most elements' outer s, or in no orbital, as between the atoms. Most metals' empty p shells aren't projected on, so their neighbours' counts and shares take in part of that weight.", "The empty d shell of Ba is projected on for the shares, and not for the counts.", "The d shells of Ba and La are wide enough to take in part of the neighbours' states, so their weight in the filled states and at the Fermi level can be too high.", "The f shell of La is empty in the free atom, so its count is mixed in from other states, and its weight in the filled states and at the Fermi level depends much on the projection.", "These states are calculated without spin–orbit coupling, which would split Ba 5p and In 5p."], "values": {"filled_shells": {"Ba 5p": {"electrons_per_atom": 5.9, "centre_eV": -14.14, "lower_mark_eV": -14.6, "upper_mark_eV": -13.9}, "La 5d": {"electrons_per_atom": 2.2, "centre_eV": -1.83, "lower_mark_eV": -5.3, "upper_mark_eV": -0.2}, "La 4f": {"electrons_per_atom": 0.1, "centre_eV": -0.95, "lower_mark_eV": -3.2, "upper_mark_eV": -0.2}, "In 5s": {"electrons_per_atom": 1.3, "centre_eV": -5.25, "lower_mark_eV": -6.1, "upper_mark_eV": -3.5}, "In 5p": {"electrons_per_atom": 2.2, "centre_eV": -1.34, "lower_mark_eV": -3.6, "upper_mark_eV": -0.3}}, "states_at_the_fermi_level_per_eV_per_atom": 0.69, "mean_states_per_eV_per_atom_in_ranges_from_the_fermi_level": {"−1.5 to 0 eV": 0.77, "−0.3 to 0 eV": 0.69, "0 to 0.3 eV": 0.58, "0 to 1.5 eV": 1.18}, "shares_at_the_fermi_level_percent": {"La 5d": 46, "In 5p": 26, "Ba 5d": 17, "La 4f": 3, "In 5s": 3, "the rest": 4}, "states_at_the_fermi_level_per_eV_per_atom_of_its_element": {"Ba 5d": 0.71, "La 5d": 0.95, "La 4f": 0.072, "In 5s": 0.045, "In 5p": 0.37}}, "structure": {"cell": {"a": 4.057, "c": 12.182}, "sites": [["Ba", "1a", 0, 0, 0], ["La", "2g", 0, 0, 0.3403], ["In", "1d", 0.5, 0.5, 0.5], ["In", "2h", 0.5, 0.5, 0.1928]], "relaxed_in": "r²SCAN", "starting_structure": "a calculated one from the Alexandria database"}, "ground_state": {"method": "r²SCAN", "program": "our DFT code", "energy_above_hull_meV_per_atom": 38, "magnetic_order": "none"}, "notes_on_the_results": {"notes": ["Within 1.5 eV of the Fermi level the density of states, per eV and atom and averaged over about 0.1 eV, is highest (1.79) at +1.40 eV. Within 1.5 eV of the Fermi level it is lowest (0.52) at +0.15 eV."]}, "run_times": {"this_property": ["Our DFT code, r²SCAN single point with density of states, 2 runs (6 atoms, 243 k-points, 1,536-point k-mesh for the density of states): 46 to 48 s each on 4 vCPUs (AMD EPYC).", "Of these, the runs added for the analysis of the shells (methods run: r²SCAN) used 3.2 vCPU-minutes.", "Of these, the runs added for the analysis of the Fermi level (methods run: r²SCAN) used 3.1 vCPU-minutes.", "A calculation may also rest on runs that weren't added for it."]}}